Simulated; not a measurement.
{"formula": "AgBiFe2O6(O2)", "space_group": "P1", "property": "infrared spectrum", "method": {"name": "PBEsol+U (U = 3.5 eV on Fe), from the harmonic vibrations at Γ and the Born charges", "program": "dft", "known_error": "In our tests of r²SCAN on 200 measured infrared and Raman lines of 41 crystals, half of the frequencies were within 1.6% and nine in ten within 7%, soft ones worst, but no intensity was compared with a measurement; none of those tests was on a magnet or was in PBEsol+U."}, "notes": ["By symmetry, the optical modes are 33A, seen in both Raman and infrared spectra.", "Only a few kinds of bond are examined in naming a mode's motion, so it may also stretch others.", "The lines are at their harmonic, transverse frequencies. Stability away from Γ wasn't calculated. Intensities are areas, averaged over directions and for a mole of the formula as it's written. A relative one has the largest as 100. Only the main shares of the kinetic energy are given.", "The values leave out spin–orbit coupling.", "The remaining notes are on the crystal's structure and ground state.", "In our tests on oxides, the gap in r²SCAN with a U missed measured ones by 0.5 eV on average, and was about as often too wide as too narrow.", "r²SCAN+U can choose the wrong magnetic order, or give one to a crystal that really has none."], "caution": "Some of these results are doubtful; see the notes after them.", "structure": {"cell": {"a": 5.176, "b": 5.337, "c": 6.199, "alpha": 68.15, "beta": 79.24, "gamma": 85.45}, "sites": [["Ag", "1a", 0, 0, 0], ["Bi", "1a", 0.7202, 0.2356, 0.4101], ["Fe", "1a", 0.1661, 0.7362, 0.5416], ["Fe", "1a", 0.6193, 0.585, 0.7795], ["O", "1a", 0.0857, 0.0571, 0.2833], ["O", "1a", 0.3254, 0.7204, 0.0362], ["O", "1a", 0.3332, 0.4316, 0.7141], ["O", "1a", 0.4097, 0.6599, 0.2328], ["O", "1a", 0.4415, 0.907, 0.5714], ["O", "1a", 0.7088, 0.2727, 0.0322], ["O", "1a", 0.8848, 0.8774, 0.7515], ["O", "1a", 0.8933, 0.5498, 0.5281]], "relaxed_in": "r²SCAN+U (U = 2.5 eV on Fe)", "starting_structure": "a calculated one from the Alexandria database"}, "values": {"infrared_active_lines": 33, "strongest_line_cm-1": null}, "ground_state": {"method": "r²SCAN+U", "program": "dft", "energy_above_hull_meV_per_atom": 156, "magnetic_order": "antiferromagnetic"}, "notes_on_the_results": {"notes": ["For one entry of the Born tensor of the site O2, PBEsol+U, on its own structure, gives 2.15 e and HSE06 gives −0.25 e. So large a difference is rare in our runs, and either calculation's Born charges may be far off, as may any figure that rests on them.", "In r²SCAN+U the gap is under 0.3 eV, so the crystal was relaxed again in PBEsol+U, with a U of 3.5 eV on Fe. These results are for that crystal, and the structure that is given is the one from which it began. The new cell is 4.3% smaller, and its gap on the k-mesh is 0.28 eV. In PBEsol+U the gap is only 0.27 eV, under the 0.3 eV that we ask of an infrared spectrum. So the spectrum's numbers are only as calculated, and none but the number of lines counts as a value.", "The Born charges, as means over directions and each element's atoms, are 1.49 for Ag, 5.60 for Bi, 4.61 for Fe and −2.04 for O. A line's dipole needn't follow from the mean Born charges, since their principal values run from 0.31 to 2.85 for Ag, from 4.38 to 7.05 for Bi, from 1.49 to 8.13 for Fe and from −6.53 to 3.68 for O."]}, "run_times": {"this_property": ["PBEsol+U single point, 4 runs (24 atoms, spin-polarised): from 9 s (36 k-points) to 83 s (192 k-points) on 16 vCPUs, summing to 2.5 min.", "PBEsol+U single point, 2 runs (24 atoms, 24 k-points, spin-polarised, light settings): 14 to 16 s each on 4 vCPUs (AMD EPYC).", "PBEsol+U search for the lowest filling of the orbitals, 2 runs (24 atoms, 12 k-points, spin-polarised, light settings): 24 s each on 4 vCPUs (AMD EPYC).", "PBEsol+U relaxation (24 atoms, 126 k-points, spin-polarised, 14 steps): 2.8 min on 16 vCPUs (Intel Xeon).", "PBEsol+U single point with band energies, 3 runs (24 atoms, 144 k-points, spin-polarised): from 34 s (bands at 30 k-points) to 1.7 min (bands at 252 k-points) on 16 vCPUs (AMD EPYC), summing to 3.0 min.", "PBEsol+U DFPT Γ-point phonons, permittivity and Born charges with their ground state (24 atoms, 144 k-points, further k-points of its own for the field's response, spin-polarised): 10 min on 16 vCPUs (AMD EPYC).", "Together these used 5.0 vCPU-hours."]}}